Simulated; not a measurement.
{"formula": "PtSnTe4", "space_group": "P2/m", "property": "relaxed structure and formation energy", "method": {"name": "r²SCAN+rVV10", "program": "our DFT code", "known_error": "On layered crystals in our tests, it missed measured formation enthalpies by 0.08 eV per atom and volumes by 1.9% on average. Its competing phases and elements may have used any of our builds. Put on one zero, their energies agreed within 0.13 meV per atom in nine of ten, but about one magnetic run in fifty ended in another state."}, "notes": ["The values with spin–orbit coupling rest on a further run, with no atom moved. All the others leave it out. In our tests on six compounds, our DFT code and VASP differed by 0.01 eV per atom on average in the coupling's effect on the formation energy.", "The hull is built from a list of measured and predicted phases of these elements, in the same method. Most of those were relaxed by a learned potential and then loosely by DFT, which in a few left the potential's cell as it was.", "In our tests the cohesive energies of 22 transition metals missed by 0.4 eV per atom on average, and a compound carries its elements' errors in proportion.", "The states at the Fermi level are averaged over about 0.1 eV.", "A label such as Te1 counts that element's sites, in the structure's order.", "The formation energy is relative to fcc Pt, grey Sn and trigonal Te.", "Our list of phases has no other structure of this formula, so none was compared."], "caution": "Some of these results are doubtful; see the notes after them.", "structure": {"cell": {"a": 7.093, "b": 4.107, "c": 5.828, "beta": 91.1}, "sites": [["Pt", "1a", 0, 0, 0], ["Sn", "1e", 0.5, 0.5, 0], ["Te", "2m", 0.3141, 0, 0.2809], ["Te", "2n", 0.1399, 0.5, 0.7507]], "relaxed_in": "r²SCAN+rVV10", "before_relaxation": {"source": "a calculated one from the Open Quantum Materials Database", "space_group": "P2/m", "cell": {"a": 7.089, "b": 4.072, "c": 7.441, "beta": 105.24}, "sites": [["Pt", "1a", 0, 0, 0], ["Sn", "1e", 0.5, 0.5, 0], ["Te", "2m", 0.3704, 0, 0.2321], ["Te", "2n", 0.085, 0.5, 0.7919]]}}, "values": {"formation_energy_eV_per_atom": -0.29, "energy_above_hull_meV_per_atom": 21, "cohesive_energy_eV_per_atom": 3.56, "band_gap_eV": 0.0, "states_at_fermi_level_per_eV_per_atom": 0.23, "unenhanced_sommerfeld_coefficient_mJ_per_K2_per_mol_of_atoms": 0.55, "density_g_per_cm3": 8.06, "volume_Å3_per_atom": 28.29, "magnetic_order": "none", "formation_energy_with_spin_orbit_eV_per_atom": -0.277, "band_gap_with_spin_orbit_eV": 0.0, "states_at_fermi_level_with_spin_orbit_per_eV_per_atom": 0.25, "dimensions_of_bonding": 2, "is_polar": false, "nearest_neighbours_Å": {"Pt–Te": 2.71, "Sn–Te": 2.91}, "neighbours": {"Pt": "6 Te (4 at 2.71 and 2 at 2.74 Å) [PtTe₆ octahedron, angles 82 to 98°]", "Sn": "6 Te (2 at 2.91 and 4 at 2.95 Å) [SnTe₆ octahedron, angles 83 to 97°]", "Te1": "1 Pt at 2.74 Å and 2 Sn at 2.95 Å", "Te2": "2 Pt at 2.71 Å and 1 Sn at 2.91 Å"}, "lowest_mixture_of_other_formulas": [{"formula": "PtTe2", "space_group": "P-3m1", "share_of_atoms": 0.5, "formation_energy_eV_per_atom": -0.427, "structure_is_from": "the Materials Project"}, {"formula": "Sn3Te4", "space_group": "R-3m", "share_of_atoms": 0.389, "formation_energy_eV_per_atom": -0.252, "structure_is_from": "Alexandria"}, {"formula": "Te", "share_of_atoms": 0.111}], "energy_above_that_mixture_meV_per_atom": 21}, "notes_on_the_results": {"notes": ["DFT reaches this structure both by itself and after a learned potential has taken the relaxation's first steps. No distortion of lower symmetry was looked for, except any that an order of spins or orbitals brings, so the crystal may be unstable against one.", "The crystal's relaxation moved far from the starting structure.", "Through its 6 Te, Pt shares edges with 2 Pt and 4 Sn. Through its 6 Te, Sn shares edges with 4 Pt and 2 Sn.", "The strongest bonds, judged by their lengths, form layers, and the shortest contact between those is Te–Te at 3.50 Å.", "No lower state came from starting with parallel spins.", "Its electrons could fill whole bands, but these overlap the next by at least 0.76 eV."]}, "run_times": {"relaxation_and_ground_state": ["The learned potential PET-MAD, first guess at the structure, which DFT may not use (6 atoms): 14 s on 4 vCPUs (AMD EPYC).", "Our DFT code, r²SCAN+rVV10 single point, 5 runs (6 atoms): from 22 s (180 k-points, light settings) to 31 s (48 k-points, spin-polarised) on 4 vCPUs (Intel Xeon), summing to 2.3 min.", "Our DFT code, r²SCAN+rVV10 relaxation, 2 runs (6 atoms): 22 s (224 k-points, 9 steps) and 24 s (504 k-points, 8 steps) on 16 vCPUs (Intel Xeon).", "Our DFT code, r²SCAN+rVV10 relaxation, 2 runs (6 atoms): 24 s (90 k-points, 6 steps) and 35 s (72 k-points, 10 steps) on 4 vCPUs (Intel Xeon).", "Our DFT code, r²SCAN+rVV10 single point with band energies (6 atoms, 280 k-points, bands at 372 k-points): 20 s on 16 vCPUs (Intel Xeon).", "Our DFT code, r²SCAN+rVV10 single point with density of states (6 atoms, 120 k-points, 960-point k-mesh for the density of states): 18 s on 16 vCPUs (Intel Xeon).", "Our DFT code, r²SCAN+rVV10+SOC single point with density of states (6 atoms, 120 k-points, 960-point k-mesh for the density of states): 59 s on 16 vCPUs (Intel Xeon).", "Together these used 52 vCPU-minutes."]}}